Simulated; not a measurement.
{"material": "amorphous SiO₂/largely crystalline HfO₂ with an oxide layer of 50% Dy and 50% Ga", "family": "dipole layers between amorphous silica and largely crystalline hafnia", "design": {"dopant": "Ga", "codopant": "Dy", "share": 50}, "added_cations_1e14_per_cm2": {"Dy": 3.63, "Ga": 3.63}, "method": "Learned potentials made this structure. NEP89 quenched the two films, and PET-MAD relaxed them, and then, with every mass set to 25 u, melted the middle of the stack at 5000 K, held it at 3200 K for 4.5 ps, cooled it to 1400 K in 9 ps and then to 100 K, and relaxed it. r²SCAN in our DFT code at 500 eV (PAW, Γ point, dipole correction) then relaxed it for up to 12 steps, towards 0.12 eV/Å. Atoms tagged 0 stayed where the potentials put them, and those tagged 2 moved as one body. The undoped stacks' and crystalline oxides' values were calculated beforehand in our DFT code, with the same PAW files. A threshold shift is the vacuum step of a blank, which is the same stack with a layer of HfO₂, less this stack's. The learned potential is poor for open 4f shells, so it melted Y in place of Dy, and only the DFT relaxation tells the two apart. There Dy is trivalent, with its 4f electrons held in the core, so their levels are left out of the gap.", "check_against_measurements": "This method missed its check: for six elements, differences between mean shifts were 0.32 V off, where 0.25 was allowed and predicting no change gives 0.44. That supports a large change's direction, and not its size. The other quantities are unchecked. Measured with Dy alone, in other stacks: about −0.25 V from a 1 nm cap, of which an unknown share reached the interface (Van Elshocht et al., Journal of Vacuum Science and Technology B 27, 209, 2009). No measured shift was compared for Ga.", "limits": "There is no silicon channel, gate metal or fixed charge, and the layer was put at the interface by hand. The potentials have no explicit long-range electrostatics. PET-MAD's energies favour large dipoles more than r²SCAN's do, so it probably exaggerates differences between layers. The slab's free faces can set its gap. The melt's height is fixed by an assumed volume for each oxide, which the added thickness mostly repeats.", "note": "This is one small glass. Its step scatters from glass to glass by 0.6 to 1.2 V, depending on the layer, so only the mean of many is a prediction. A state's shares are as our DFT code divides it among the atoms, and another division would give other shares.", "caution": "Some of these results are doubtful; see the notes after them.", "zero_of_the_shifts": "The blank only adds HfO₂ to HfO₂, which should shift nothing, yet its vacuum step lies 0.26 ± 0.05 V from that of the stack with no layer, for an unknown cause. So the zero of these shifts is unsure by about that much, and those from the blank were mostly more negative than the measured ones. This layer's mean shift is negative from the blank and positive from the stack with no layer, so the calculation doesn't show which way it moves a threshold.", "threshold_shift_of_all_cells_V": {"mean": -0.204, "standard_error": 0.069, "cells": 127, "mean_from_the_stack_with_no_layer": 0.061}, "r2SCAN": {"vacuum_step_hafnia_less_silica_eV": -1.855, "slab_gap_eV": 3.477, "highest_filled_state_shares": {"Si": 0.02, "O": 0.95, "Hf": 0.01, "Ga": 0.01, "Dy": 0.01}, "lowest_empty_state_shares": {"Si": 0.0, "O": 0.49, "Hf": 0.49, "Ga": 0.01, "Dy": 0.0}, "threshold_shift_V": 0.255, "largest_force_left_eV_per_angstrom": 0.078, "dopants": {"Dy": {"effective_coordination_number": 4.72, "oxygen_bond_angstrom": 2.242, "share_of_its_oxygens_on_Si": 0.69, "share_of_its_oxygens_on_Hf": 0.38}, "Ga": {"effective_coordination_number": 4.2, "oxygen_bond_angstrom": 1.884, "share_of_its_oxygens_on_Si": 0.38, "share_of_its_oxygens_on_Hf": 0.69}}, "Si_O_Si_bridges": 36, "oxygens_on_one_Si": 24, "O_O_bonds": 0}, "structure_from_the_learned_potentials": {"cell_angstrom": [10.5, 10.5, 29.0], "elements": "Si Si Si Si O Si O O O O O O O O Si O Si O O O O Si Si O Si O Si Si O Si O Si O O Si O O Si Si O Si O O O Si O Si O O O O O O O O Si O O O Si O O O O O O Si O O O Si O O O O Hf Hf Hf O O Hf O Hf O Hf O O Hf O O Hf Hf O O Hf Hf O O Hf Hf O O O O Hf O O Hf O Hf O O Hf O O O O O O O Hf O O O O Hf Hf O O O O O Hf Hf O O O O O O O O Hf Hf O O O Ga Ga O Ga O O O O Dy O Dy Dy O Dy O Ga O", "tags": "10110101010010101001100110010000001010010001110011011111001011010101111012222222211112211112212111111122111221212121221211121121221112221212222211111111111111111111", "positions_angstrom": [[7.132, 9.506, 10.633], [0.029, 0.477, 6.288], [5.685, 2.951, 12.17], [1.829, 0.451, 9.893], [0.359, 4.674, 5.649], [9.602, 1.235, 14.635], [9.82, 3.483, 7.671], [0.34, 9.628, 17.483], [0.684, 6.24, 7.858], [6.951, 10.168, 12.124], [0.181, 1.954, 5.636], [3.672, 9.9, 7.94], [0.01, 7.286, 10.126], [10.15, 7.222, 5.66], [4.617, 3.915, 9.591], [7.643, 7.976, 5.738], [10.369, 5.987, 9.201], [6.54, 6.491, 7.536], [8.519, 3.264, 5.368], [5.85, 10.098, 9.738], [1.181, 8.618, 12.221], [5.299, 6.483, 8.548], [2.772, 0.63, 7.339], [7.037, 2.358, 12.938], [10.401, 10.199, 18.924], [7.267, 3.893, 7.59], [9.726, 9.904, 8.809], [1.873, 4.728, 11.104], [4.418, 3.445, 8.039], [9.18, 8.419, 6.164], [9.658, 9.838, 5.488], [4.358, 3.107, 6.469], [4.987, 6.878, 5.457], [2.139, 1.494, 8.567], [3.771, 5.802, 16.419], [1.559, 10.446, 6.496], [3.042, 10.228, 13.926], [0.732, 6.16, 6.228], [6.57, 6.749, 5.947], [4.776, 7.87, 9.293], [3.713, 6.039, 6.12], [9.44, 8.628, 7.783], [3.912, 6.239, 7.724], [5.386, 2.848, 10.523], [4.404, 9.47, 9.348], [4.701, 1.78, 12.772], [8.556, 4.02, 8.545], [9.779, 0.637, 7.732], [5.617, 4.519, 12.5], [4.72, 6.663, 15.381], [2.232, 6.563, 5.727], [8.118, 0.622, 14.806], [5.552, 5.312, 9.651], [1.247, 1.299, 11.123], [8.469, 3.179, 9.88], [0.522, 7.274, 11.67], [7.074, 5.351, 5.297], [8.817, 5.601, 8.868], [1.787, 6.215, 11.732], [9.993, 3.36, 6.06], [0.525, 4.707, 10.082], [7.166, 6.944, 13.822], [3.708, 4.437, 5.772], [0.713, 9.853, 9.441], [3.584, 1.677, 6.38], [1.53, 3.644, 12.231], [7.146, 3.866, 5.966], [3.187, 4.355, 10.242], [3.212, 10.116, 10.335], [8.543, 10.052, 9.911], [6.175, 7.49, 15.082], [5.812, 2.971, 5.735], [2.5, 1.22, 17.506], [0.713, 6.691, 23.65], [7.716, 6.691, 23.643], [4.216, 0.072, 22.172], [5.965, 2.737, 23.273], [7.715, 0.074, 22.174], [5.965, 4.207, 21.88], [9.468, 6.736, 21.687], [9.464, 2.736, 23.28], [4.105, 0.042, 20.052], [1.351, 9.163, 14.081], [8.548, 4.557, 12.346], [0.888, 7.758, 16.893], [5.967, 6.735, 21.687], [9.466, 4.208, 21.889], [6.358, 0.427, 13.838], [7.146, 7.909, 10.721], [4.19, 5.238, 20.151], [3.473, 0.224, 15.929], [7.716, 5.322, 22.17], [7.711, 3.884, 23.7], [9.093, 5.181, 15.043], [0.716, 5.324, 22.176], [8.132, 5.318, 16.83], [9.309, 3.741, 17.954], [7.91, 5.865, 19.872], [9.708, 6.918, 19.552], [2.913, 1.586, 19.386], [2.123, 3.527, 18.795], [9.602, 2.523, 13.658], [2.462, 1.488, 21.69], [2.464, 9.46, 21.889], [9.567, 3.153, 19.891], [1.085, 0.246, 19.936], [5.98, 7.859, 19.04], [0.713, 0.074, 22.176], [5.967, 1.484, 21.69], [5.891, 5.983, 19.322], [2.462, 6.738, 21.692], [9.6, 6.582, 17.555], [4.215, 5.323, 22.171], [6.395, 4.714, 17.819], [4.217, 6.689, 23.646], [2.096, 5.898, 16.439], [9.464, 9.459, 21.884], [4.216, 3.882, 23.698], [4.716, 9.982, 17.307], [5.966, 9.456, 21.883], [5.647, 2.953, 16.718], [7.023, 1.816, 17.722], [7.724, 3.141, 20.184], [0.715, 1.442, 23.651], [9.563, 8.894, 19.48], [5.6, 9.718, 18.989], [2.465, 2.736, 23.276], [4.8, 2.362, 18.874], [7.714, 9.133, 23.7], [0.712, 9.134, 23.701], [0.382, 5.087, 20.053], [5.179, 1.4, 15.478], [2.416, 5.509, 19.238], [2.464, 7.987, 23.277], [4.216, 9.131, 23.7], [0.716, 3.884, 23.703], [2.303, 8.846, 15.926], [7.716, 1.442, 23.649], [1.287, 7.17, 18.858], [4.214, 1.44, 23.645], [2.465, 4.209, 21.887], [9.465, 1.487, 21.693], [5.966, 7.985, 23.273], [9.464, 7.986, 23.273], [7.216, 3.646, 15.614], [2.447, 1.97, 15.075], [7.136, 7.006, 16.32], [8.763, 2.001, 17.334], [8.112, 3.723, 13.925], [10.441, 7.836, 15.042], [9.097, 6.812, 14.188], [7.124, 0.205, 19.868], [9.624, 1.217, 18.821], [9.669, 6.938, 12.481], [10.081, 1.859, 16.09], [1.673, 3.16, 16.537], [5.917, 9.066, 14.747], [9.874, 3.004, 11.452], [7.076, 6.015, 11.721], [4.024, 6.21, 17.982], [2.554, 1.701, 12.93], [0.227, 0.24, 14.06], [6.436, 1.942, 19.714], [3.981, 4.163, 16.287]]}, "structure_after_r2SCAN": {"cell_angstrom": [10.5, 10.5, 29.0], "elements": "Si Si Si Si O Si O O O O O O O O Si O Si O O O O Si Si O Si O Si Si O Si O Si O O Si O O Si Si O Si O O O Si O Si O O O O O O O O Si O O O Si O O O O O O Si O O O Si O O O O Hf Hf Hf O O Hf O Hf O Hf O O Hf O O Hf Hf O O Hf Hf O O Hf Hf O O O O Hf O O Hf O Hf O O Hf O O O O O O O Hf O O O O Hf Hf O O O O O Hf Hf O O O O O O O O Hf Hf O O O Ga Ga O Ga O O O O Dy O Dy Dy O Dy O Ga O", "tags": "10110101010010101001100110010000001010010001110011011111001011010101111012222222211112211112212111111122111221212121221211121121221112221212222211111111111111111111", "positions_angstrom": [[7.142, 9.537, 10.599], [0.029, 0.477, 6.288], [5.8, 2.987, 12.122], [1.83, 0.466, 9.887], [0.359, 4.674, 5.649], [9.755, 1.324, 14.554], [9.82, 3.483, 7.671], [0.511, 9.795, 17.365], [0.684, 6.24, 7.858], [7.0, 10.22, 12.077], [0.181, 1.954, 5.636], [3.672, 9.9, 7.94], [0.055, 7.328, 10.073], [10.15, 7.222, 5.66], [4.659, 3.915, 9.571], [7.643, 7.976, 5.738], [10.368, 6.004, 9.193], [6.54, 6.491, 7.536], [8.519, 3.264, 5.368], [5.848, 10.108, 9.717], [1.316, 8.692, 12.121], [5.299, 6.483, 8.548], [2.772, 0.63, 7.339], [7.172, 2.428, 12.873], [10.576, 10.378, 18.802], [7.267, 3.893, 7.59], [9.726, 9.904, 8.809], [1.926, 4.776, 11.062], [4.418, 3.445, 8.039], [9.18, 8.419, 6.164], [9.658, 9.838, 5.488], [4.358, 3.107, 6.469], [4.987, 6.878, 5.457], [2.139, 1.494, 8.567], [3.918, 5.915, 16.298], [1.559, 10.446, 6.496], [3.185, 10.326, 13.822], [0.732, 6.16, 6.228], [6.57, 6.749, 5.947], [4.765, 7.869, 9.3], [3.713, 6.039, 6.12], [9.44, 8.628, 7.783], [3.912, 6.239, 7.724], [5.454, 2.861, 10.49], [4.402, 9.473, 9.346], [4.831, 1.822, 12.742], [8.556, 4.02, 8.545], [9.779, 0.637, 7.732], [5.704, 4.55, 12.459], [4.858, 6.754, 15.243], [2.232, 6.563, 5.727], [8.28, 0.692, 14.735], [5.575, 5.316, 9.642], [1.267, 1.351, 11.1], [8.48, 3.186, 9.883], [0.637, 7.348, 11.589], [7.074, 5.351, 5.297], [8.817, 5.601, 8.868], [1.901, 6.286, 11.629], [9.993, 3.36, 6.06], [0.552, 4.741, 10.075], [7.29, 7.029, 13.731], [3.708, 4.437, 5.772], [0.707, 9.872, 9.456], [3.584, 1.677, 6.38], [1.592, 3.72, 12.21], [7.146, 3.866, 5.966], [3.227, 4.34, 10.219], [3.223, 10.151, 10.334], [8.548, 10.083, 9.895], [6.314, 7.586, 14.984], [5.812, 2.971, 5.735], [2.657, 1.384, 17.391], [0.884, 6.912, 23.524], [7.887, 6.912, 23.517], [4.386, 0.293, 22.046], [6.136, 2.958, 23.147], [7.886, 0.295, 22.048], [6.136, 4.428, 21.754], [9.638, 6.957, 21.561], [9.635, 2.957, 23.153], [4.284, 0.231, 19.938], [1.506, 9.264, 13.968], [8.654, 4.64, 12.266], [1.032, 7.912, 16.79], [6.137, 6.956, 21.561], [9.637, 4.429, 21.763], [6.488, 0.516, 13.789], [7.162, 7.946, 10.681], [4.345, 5.448, 20.025], [3.608, 0.35, 15.828], [7.887, 5.543, 22.044], [7.882, 4.105, 23.574], [9.241, 5.295, 14.956], [0.886, 5.545, 22.049], [8.3, 5.44, 16.735], [9.484, 3.89, 17.826], [8.071, 6.053, 19.748], [9.865, 7.102, 19.43], [3.073, 1.752, 19.26], [2.286, 3.678, 18.692], [9.718, 2.614, 13.586], [2.633, 1.709, 21.564], [2.635, 9.681, 21.763], [9.742, 3.35, 19.776], [1.266, 0.421, 19.811], [6.152, 8.046, 18.926], [0.884, 0.295, 22.05], [6.138, 1.705, 21.564], [6.044, 6.164, 19.175], [2.632, 6.96, 21.566], [9.742, 6.746, 17.45], [4.386, 5.544, 22.045], [6.562, 4.838, 17.719], [4.388, 6.91, 23.519], [2.244, 6.011, 16.376], [9.635, 9.68, 21.758], [4.387, 4.103, 23.572], [4.856, 10.14, 17.224], [6.137, 9.678, 21.757], [5.796, 3.078, 16.63], [7.198, 1.94, 17.614], [7.9, 3.335, 20.056], [0.885, 1.663, 23.524], [9.739, 9.079, 19.364], [5.785, 9.908, 18.877], [2.636, 2.957, 23.15], [4.976, 2.524, 18.739], [7.884, 9.354, 23.574], [0.883, 9.355, 23.575], [0.549, 5.268, 19.925], [5.324, 1.517, 15.406], [2.581, 5.676, 19.085], [2.635, 8.208, 23.151], [4.387, 9.352, 23.573], [0.886, 4.105, 23.577], [2.456, 8.964, 15.822], [7.886, 1.662, 23.523], [1.449, 7.345, 18.744], [4.385, 1.661, 23.518], [2.636, 4.43, 21.76], [9.635, 1.708, 21.567], [6.136, 8.206, 23.147], [9.635, 8.206, 23.147], [7.376, 3.749, 15.531], [2.595, 2.083, 14.961], [7.273, 7.117, 16.228], [8.931, 2.144, 17.222], [8.242, 3.812, 13.844], [10.592, 7.957, 14.942], [9.232, 6.922, 14.108], [7.318, 0.395, 19.782], [9.812, 1.398, 18.717], [9.81, 7.01, 12.423], [10.254, 1.973, 15.99], [1.828, 3.289, 16.428], [6.038, 9.162, 14.681], [9.96, 3.028, 11.391], [7.134, 6.047, 11.665], [4.212, 6.357, 17.844], [2.676, 1.784, 12.832], [0.388, 0.35, 13.958], [6.624, 2.125, 19.581], [4.114, 4.275, 16.189]]}, "notes_on_the_results": {"known_limit": "Where our DFT code holds a lanthanide's 4f shell in the core, it uses pslibrary's PAW files with an added f projector. That projector was set by agreement with VASP, so a repeat in VASP isn't wholly independent. "}, "run_times": ["melt and quench of 2 cells with the learned potential PET-MAD, 64 runs (164 atoms): 2,379 to 7,115 s each on 4 vCPUs (AMD EPYC, Intel Xeon).", "r²SCAN relaxation in our DFT code, 128 runs (164 atoms): 133 to 1,207 s each on 16 vCPUs (AMD EPYC, Intel Xeon).", "HSE06 single point in our DFT code, 4 runs (164 atoms): 446 to 975 s each on 16 vCPUs (AMD EPYC, Intel Xeon)."]}